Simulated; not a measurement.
{"formula": "InSe", "space_group": "R3m", "property": "the formation energy and the cohesive energy", "method": {"name": "the RPA on formation and cohesion, starting from the crystal as relaxed in r²SCAN+rVV10", "program": "VASP 6.6.1", "as_run": ["VASP calculated the energy by the RPA, with exact exchange, on r²SCAN's orbitals, for the structure that r²SCAN+rVV10 relaxed, and moved no atom."], "by_quantity": ["formation energy, cohesive energy: RPA"], "in_general": "Exact exchange plus correlation in the random-phase approximation (RPA), on r²SCAN's orbitals, for the relaxed crystal, its elements and most free atoms, without vibrations. It takes metals and magnets. In our tests it missed 41 measured formation enthalpies by 0.05 eV per atom on average, and r²SCAN by 0.07. Twelve light insulators' cohesive energies were 0.1 to 0.4 eV per atom below the measurements in Goldzak et al. (2022). VASP gives the exchange and correlation energies. In a second check, our DFT code repeats them for the crystal and most elements, but no free atom. Our own scripts combine and extrapolate runs with several cutoffs, k-meshes, boxes and frozen cores.", "caveats": ["The error is judged from the changes with the k-mesh and from tests against a second program. The cohesive energy's error also has an allowance for the free atoms, which is largest, and partly a guess, for an open d shell. Both errors leave out the RPA's own error.", "The RPA's orbitals, r²SCAN's and not PBEsol's, were chosen here partly because they matched measured energies and volumes slightly better, in tests that may have included this crystal."]}, "notes": ["VASP calculated the energy by the RPA, with exact exchange, on r²SCAN's orbitals, for the structure that r²SCAN+rVV10 relaxed, and moved no atom.", "The error is judged from the changes with the k-mesh and from tests against a second program. The cohesive energy's error also has an allowance for the free atoms, which is largest, and partly a guess, for an open d shell. Both errors leave out the RPA's own error. Between two forms of one formula the elements cancel, which usually leaves an error of 0.01 to 0.025 eV per atom. The calculations went as far as 64 k-points for InSe."], "values": {"formation_energy_by_the_RPA_in_eV_per_atom": -0.62, "cohesive_energy_by_the_RPA_in_eV_per_atom": 3.04}, "structure": {"cell": {"a": 4.019, "c": 25.252}, "sites": [["In", "3a", 0, 0, 0], ["In", "3a", 0, 0, 0.1103], ["Se", "3a", 0, 0, 0.2832], ["Se", "3a", 0, 0, 0.4938]], "relaxed_in": "r²SCAN+rVV10", "starting_structure": "a calculated one from the Materials Project"}, "notes_on_the_results": {"notes": ["Formation energy by the RPA: −0.62 ± 0.03 eV per atom, from fcc In (space group Fm-3m) and trigonal Se (space group P3_121), whose energies were found beforehand. Solid In and Se are as r²SCAN+rVV10 relaxed them.", "r²SCAN+rVV10 itself gives a formation energy of −0.654 eV per atom.", "Cohesive energy by the RPA: 3.04 ± 0.06 eV per atom, from free atoms, without zero-point motion. For comparison, it gives 2.47 for fcc In and 2.37 for trigonal Se, in eV per atom.", "r²SCAN+rVV10 itself gives a cohesive energy of 3.33 eV per atom. All of these leave out spin–orbit coupling, which lowers a free atom of In, whose shell is open. That alone would make a measured cohesive energy lower, by up to about 0.16 eV per atom."], "on_the_method": {"uncertainty_of_the_calculation": {"formation energy": "0.03 eV per atom", "cohesive energy": "0.06 eV per atom"}}}, "run_times": {"this_calculation": ["Choice of k-meshes: 1 s on 4 vCPUs (AMD EPYC).", "VASP, r²SCAN ground state, 7 runs (4 atoms): from 14 s (12 k-points) to 99 s (864 k-points) on 16 vCPUs, summing to 3.7 min.", "VASP, RPA@r²SCAN total energy with its ground state (4 atoms, 3×3×3 k-mesh, 400 eV cutoff, all bands, 267 eV response cutoff): 15 min on 32 vCPUs (AMD EPYC).", "VASP, EXX@r²SCAN energy with its ground state, 2 runs (4 atoms, 16 k-points): 26 to 30 s each on 16 vCPUs (Intel Xeon).", "VASP, RPA@r²SCAN total energy at reduced cutoffs with its ground state (4 atoms, 3×3×3 k-mesh, 320 eV cutoff, bands to 220 eV, 150 eV response cutoff): 2.9 min on 16 vCPUs (AMD EPYC).", "VASP, RPA@r²SCAN total energy at reduced cutoffs with its ground state (4 atoms, 4×4×4 k-mesh, 320 eV cutoff, bands to 220 eV, 150 eV response cutoff): 9.3 min on 32 vCPUs (AMD EPYC).", "Together these used 15 vCPU-hours."]}}